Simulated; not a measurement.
{"series": "GaN with 16 Y on cation sites, in a cell of 48 formula units, as a film", "what_changes": "the strain", "about": "These values are gathered from the members' own records, and the series may have further members that aren't given here. A pair of members is compared in the methods that have both. The methods disagree on it if two put it in opposite orders, each by more than any stated margin, and it's otherwise too close to tell if one is within that margin. Signs are counted likewise. A percentage is null where the mean size is within the margin. Agreement between methods doesn't show that they're right.", "quantities": [{"quantity": "the wurtzite phase's gap, in eV", "methods_and_checks": ["DFT, from structures that the learned potential PET-MAD proposed. Each semilocal functional has its own relaxations, and any other method is a single point on those of r²SCAN+rVV10. A film is a bulk cell, strained from its own composition's stress-free wurtzite phase. The gap counts a defect's level. The nearest checks against measurements follow. The HSE06 gap, against AlScN, AlBN, AlYN and ZnMgO films: 12% off on 13 values (mark 10%); the changes are 39% off; 7 of 8 go the right way. This missed our marks."], "members": [{"member": "-3%", "r²SCAN+rVV10": 2.29, "r²SCAN": 2.31, "PBEsol": 1.89, "LDA": 2.02, "HSE06": 3.11}, {"member": "-2%", "r²SCAN+rVV10": 2.3, "r²SCAN": 2.32, "PBEsol": 1.88, "LDA": 2.02, "HSE06": 3.13}, {"member": "-1%", "r²SCAN+rVV10": 2.29, "r²SCAN": 2.3, "PBEsol": 1.87, "LDA": 2.01, "HSE06": 3.12}, {"member": "0%", "r²SCAN+rVV10": 2.26, "r²SCAN": 2.27, "PBEsol": 1.85, "LDA": 2.0, "HSE06": 3.06}, {"member": "1%", "r²SCAN+rVV10": 2.17, "r²SCAN": 2.18, "PBEsol": 1.76, "LDA": 1.92, "HSE06": 2.94}, {"member": "2%", "r²SCAN+rVV10": 2.03, "r²SCAN": 2.04, "PBEsol": 1.63, "LDA": 1.79, "HSE06": 2.8}, {"member": "3%", "r²SCAN+rVV10": 1.89, "r²SCAN": 1.91, "PBEsol": 1.5, "LDA": 1.65, "HSE06": 2.66}], "agreement": {"margin": 0.03, "all methods": {"on_each_member's_sign": {"agree": 7, "disagree": 0}, "on_each_pair's_order": {"agree": 15, "disagree": 0, "too_close_to_tell": 6}}, "r²SCAN against r²SCAN+rVV10": {"on_each_member's_sign": {"agree": 7, "disagree": 0}, "on_each_pair's_order": {"agree": 16, "disagree": 0, "too_close_to_tell": 5}, "mean_difference": 0.0143, "mean_absolute_difference_as_percent_of_the_mean_size": 0.7, "mean_absolute_difference_in_changes_between_members_as_percent_of_their_mean_size": 3.2}, "PBEsol against r²SCAN+rVV10": {"on_each_member's_sign": {"agree": 7, "disagree": 0}, "on_each_pair's_order": {"agree": 15, "disagree": 0, "too_close_to_tell": 6}, "mean_difference": -0.407, "mean_absolute_difference_as_percent_of_the_mean_size": 18.7, "mean_absolute_difference_in_changes_between_members_as_percent_of_their_mean_size": 7.5}, "LDA against r²SCAN+rVV10": {"on_each_member's_sign": {"agree": 7, "disagree": 0}, "on_each_pair's_order": {"agree": 15, "disagree": 0, "too_close_to_tell": 6}, "mean_difference": -0.26, "mean_absolute_difference_as_percent_of_the_mean_size": 12.0, "mean_absolute_difference_in_changes_between_members_as_percent_of_their_mean_size": 11.8}, "HSE06 against r²SCAN+rVV10": {"on_each_member's_sign": {"agree": 7, "disagree": 0}, "on_each_pair's_order": {"agree": 16, "disagree": 0, "too_close_to_tell": 5}, "mean_difference": 0.799, "mean_absolute_difference_as_percent_of_the_mean_size": 36.7, "mean_absolute_difference_in_changes_between_members_as_percent_of_their_mean_size": 18.7}}}, {"quantity": "the barrier to uniform reversal by the layered hexagonal structure, in meV per formula unit", "methods_and_checks": ["DFT, from structures that the learned potential PET-MAD proposed. Each semilocal functional has its own relaxations, and any other method is a single point on those of r²SCAN+rVV10. A film is a bulk cell, strained from its own composition's stress-free wurtzite phase. A barrier is its top over the starting state, so it leaves out the larger climb from any lower structure on the way. Barriers have no measured values. The nearest checks against measurements follow, for r²SCAN+rVV10. The steepest slope of a uniform reversal's energy against its polarisation, in stress-free cells, against alloy films' coercive fields: 4.0 times as large on 9 values (mark 50%). This missed our marks. In clamped AlScN it's 6 times. Films switch by nuclei and moving walls. That slope's relative changes, against those of coercive fields: the changes are 39% off; 12 of 14 go the right way. This met our marks."], "members": [{"member": "-3%", "r²SCAN+rVV10": 433.6, "r²SCAN": 415.3, "PBEsol": 410.0, "LDA": 434.3, "HSE06": 420.9}, {"member": "-2%", "r²SCAN+rVV10": 404.3, "r²SCAN": 389.9, "PBEsol": 382.1, "LDA": 403.9, "HSE06": 395.0}, {"member": "-1%", "r²SCAN+rVV10": 368.0, "r²SCAN": 358.7, "PBEsol": 346.4, "LDA": 365.4, "HSE06": 362.9}, {"member": "0%", "r²SCAN+rVV10": 327.4, "r²SCAN": 322.8, "PBEsol": 306.0, "LDA": 321.8, "HSE06": 326.0}, {"member": "1%", "r²SCAN+rVV10": 288.8, "r²SCAN": 288.0, "PBEsol": 267.3, "LDA": 280.0, "HSE06": 290.1}, {"member": "2%", "r²SCAN+rVV10": 253.4, "r²SCAN": 255.4, "PBEsol": 231.7, "LDA": 241.9, "HSE06": 256.8}, {"member": "3%", "r²SCAN+rVV10": 220.6, "r²SCAN": 224.9, "PBEsol": 199.1, "LDA": 207.2, "HSE06": 225.8}], "agreement": {"margin": 2.0, "all methods": {"on_each_member's_sign": {"agree": 7, "disagree": 0}, "on_each_pair's_order": {"agree": 21, "disagree": 0}}, "r²SCAN against r²SCAN+rVV10": {"on_each_member's_sign": {"agree": 7, "disagree": 0}, "on_each_pair's_order": {"agree": 21, "disagree": 0}, "mean_difference": -5.87, "mean_absolute_difference_as_percent_of_the_mean_size": 2.3, "mean_absolute_difference_in_changes_between_members_as_percent_of_their_mean_size": 10.7}, "PBEsol against r²SCAN+rVV10": {"on_each_member's_sign": {"agree": 7, "disagree": 0}, "on_each_pair's_order": {"agree": 21, "disagree": 0}, "mean_difference": -21.9, "mean_absolute_difference_as_percent_of_the_mean_size": 6.7, "mean_absolute_difference_in_changes_between_members_as_percent_of_their_mean_size": 0.8}, "LDA against r²SCAN+rVV10": {"on_each_member's_sign": {"agree": 7, "disagree": 0}, "on_each_pair's_order": {"agree": 21, "disagree": 0}, "mean_difference": -5.94, "mean_absolute_difference_as_percent_of_the_mean_size": 1.9, "mean_absolute_difference_in_changes_between_members_as_percent_of_their_mean_size": 6.9}, "HSE06 against r²SCAN+rVV10": {"on_each_member's_sign": {"agree": 7, "disagree": 0}, "on_each_pair's_order": {"agree": 21, "disagree": 0}, "mean_difference": -2.66, "mean_absolute_difference_as_percent_of_the_mean_size": 1.7, "mean_absolute_difference_in_changes_between_members_as_percent_of_their_mean_size": 8.4}}}, {"quantity": "the barrier on the lowest free path found, in meV per formula unit", "methods_and_checks": ["DFT, from structures that the learned potential PET-MAD proposed. Each semilocal functional has its own relaxations, and any other method is a single point on those of r²SCAN+rVV10. A film is a bulk cell, strained from its own composition's stress-free wurtzite phase. A barrier is its top over the starting state, so it leaves out the larger climb from any lower structure on the way. On a free path the rows of atoms needn't reverse in step, so its barrier depends on the cell's size. The main method is r²SCAN+rVV10. The other methods have only the saddle that is highest in the main one. Barriers have no measured values. The nearest checks against measurements follow, for r²SCAN+rVV10. The steepest slope of a uniform reversal's energy against its polarisation, in stress-free cells, against alloy films' coercive fields: 4.0 times as large on 9 values (mark 50%). This missed our marks. In clamped AlScN it's 6 times. Films switch by nuclei and moving walls. That slope's relative changes, against those of coercive fields: the changes are 39% off; 12 of 14 go the right way. This met our marks."], "members": [{"member": "-3%", "r²SCAN+rVV10": 51.3, "r²SCAN": 42.6, "PBEsol": 48.0, "LDA": 54.5, "HSE06": 37.1}, {"member": "-2%", "r²SCAN+rVV10": 54.0, "r²SCAN": 45.6, "PBEsol": 50.3, "LDA": 57.0, "HSE06": 41.1}, {"member": "-1%", "r²SCAN+rVV10": 52.3, "r²SCAN": 48.8, "PBEsol": 49.7, "LDA": 52.7, "HSE06": 47.9}, {"member": "0%", "r²SCAN+rVV10": 50.5, "r²SCAN": 45.6, "PBEsol": 48.3, "LDA": 52.2, "HSE06": 42.9}, {"member": "1%", "r²SCAN+rVV10": 51.7, "r²SCAN": 48.9, "PBEsol": 48.9, "LDA": 52.0, "HSE06": 48.4}, {"member": "2%", "r²SCAN+rVV10": 50.4, "r²SCAN": 46.8, "PBEsol": 48.1, "LDA": 51.5, "HSE06": 45.1}, {"member": "3%", "r²SCAN+rVV10": 48.6, "r²SCAN": 45.5, "PBEsol": 46.1, "LDA": 49.1, "HSE06": 44.1}], "agreement": {"margin": 2.0, "all methods": {"on_each_member's_sign": {"agree": 7, "disagree": 0}, "on_each_pair's_order": {"agree": 3, "disagree": 8, "too_close_to_tell": 10}}, "r²SCAN against r²SCAN+rVV10": {"on_each_member's_sign": {"agree": 7, "disagree": 0}, "on_each_pair's_order": {"agree": 3, "disagree": 2, "too_close_to_tell": 16}, "mean_difference": -5.0, "mean_absolute_difference_as_percent_of_the_mean_size": 9.8, "mean_absolute_difference_in_changes_between_members_as_percent_of_their_mean_size": 140.1}, "PBEsol against r²SCAN+rVV10": {"on_each_member's_sign": {"agree": 7, "disagree": 0}, "on_each_pair's_order": {"agree": 5, "disagree": 0, "too_close_to_tell": 16}, "mean_difference": -2.77, "mean_absolute_difference_as_percent_of_the_mean_size": 5.4, "mean_absolute_difference_in_changes_between_members_as_percent_of_their_mean_size": 32.1}, "LDA against r²SCAN+rVV10": {"on_each_member's_sign": {"agree": 7, "disagree": 0}, "on_each_pair's_order": {"agree": 8, "disagree": 0, "too_close_to_tell": 13}, "mean_difference": 1.46, "mean_absolute_difference_as_percent_of_the_mean_size": 2.8, "mean_absolute_difference_in_changes_between_members_as_percent_of_their_mean_size": 71.2}, "HSE06 against r²SCAN+rVV10": {"on_each_member's_sign": {"agree": 7, "disagree": 0}, "on_each_pair's_order": {"agree": 3, "disagree": 4, "too_close_to_tell": 14}, "mean_difference": -7.46, "mean_absolute_difference_as_percent_of_the_mean_size": 14.5, "mean_absolute_difference_in_changes_between_members_as_percent_of_their_mean_size": 249.1}}}, {"quantity": "the polarisation that reverses by the layered hexagonal structure, in μC/cm²", "methods_and_checks": ["DFT, from structures that the learned potential PET-MAD proposed. Each semilocal functional has its own relaxations, and any other method is a single point on those of r²SCAN+rVV10. A film is a bulk cell, strained from its own composition's stress-free wurtzite phase. The nearest checks against measurements follow, for r²SCAN+rVV10. The polarisation, against the remanent one of AlScN, AlBN, AlYN, AlGdN, GaScN and ZnMgO films: 7% off on 15 values (mark 10%); the changes are 37% off; 6 of 6 go the right way. This met our marks."], "members": [{"member": "-3%", "r²SCAN+rVV10": 122.1, "r²SCAN": 121.5, "PBEsol": 122.0, "LDA": 124.5}, {"member": "-2%", "r²SCAN+rVV10": 116.9, "r²SCAN": 116.5, "PBEsol": 116.9, "LDA": 119.2}, {"member": "-1%", "r²SCAN+rVV10": 111.6, "r²SCAN": 111.3, "PBEsol": 111.6, "LDA": 113.6}, {"member": "0%", "r²SCAN+rVV10": 106.1, "r²SCAN": 106.0, "PBEsol": 106.1, "LDA": 107.8}, {"member": "1%", "r²SCAN+rVV10": 100.7, "r²SCAN": 100.8, "PBEsol": 100.6, "LDA": 102.1}, {"member": "2%", "r²SCAN+rVV10": 95.3, "r²SCAN": 95.7, "PBEsol": 95.2, "LDA": 96.5}, {"member": "3%", "r²SCAN+rVV10": 90.4, "r²SCAN": 90.9, "PBEsol": 90.0, "LDA": 91.2}], "agreement": {"margin": 0.3, "all methods": {"on_each_member's_sign": {"agree": 7, "disagree": 0}, "on_each_pair's_order": {"agree": 21, "disagree": 0}}, "r²SCAN against r²SCAN+rVV10": {"on_each_member's_sign": {"agree": 7, "disagree": 0}, "on_each_pair's_order": {"agree": 21, "disagree": 0}, "mean_difference": -0.0571, "mean_absolute_difference_as_percent_of_the_mean_size": 0.3, "mean_absolute_difference_in_changes_between_members_as_percent_of_their_mean_size": 3.6}, "PBEsol against r²SCAN+rVV10": {"on_each_member's_sign": {"agree": 7, "disagree": 0}, "on_each_pair's_order": {"agree": 21, "disagree": 0}, "mean_difference": -0.1, "mean_absolute_difference_as_percent_of_the_mean_size": 0.1, "mean_absolute_difference_in_changes_between_members_as_percent_of_their_mean_size": 1.0}, "LDA against r²SCAN+rVV10": {"on_each_member's_sign": {"agree": 7, "disagree": 0}, "on_each_pair's_order": {"agree": 21, "disagree": 0}, "mean_difference": 1.69, "mean_absolute_difference_as_percent_of_the_mean_size": 1.6, "mean_absolute_difference_in_changes_between_members_as_percent_of_their_mean_size": 5.1}}}]}